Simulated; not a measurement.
{"formula": "BaPdCl4", "space_group": "Pbcn", "property": "vacancy", "of": {"defect": "Pd vacancy", "charge": 0}, "method": {"name": "r²SCAN+rVV10 supercell, relaxed in a fixed cell", "program": "dft", "known_error": "In 25 pure metals the vacancy's energy was 0.3 eV from the measured one on average and up to 1.1 eV off, and five vacancies other than O's in compounds with a gap were 0.2 to 1.1 eV too low; no alloy or metallic compound was checked, and of magnetic compounds only two oxides, whose O vacancies were 0.3 and 0.9 eV too high."}, "notes": ["Only the neutral defect was calculated, though in a crystal with a gap a charged one may cost less.", "The remaining notes are on the crystal's structure and ground state.", "In our tests on compounds of Rh, Ir, Pd, Pt or Au with oxygen or a halogen, the gap in r²SCAN+rVV10 was typically 30 to 50% narrower than HSE06's, which may itself be too wide."], "structure": {"cell": {"a": 6.849, "b": 12.544, "c": 7.408}, "sites": [["Ba", "4c", 0, 0.352, 0.25], ["Pd", "4a", 0, 0, 0], ["Cl", "8d", 0.1094, 0.1734, 0.5318], ["Cl", "8d", 0.2057, 0.4361, 0.6085]], "relaxed_in": "r²SCAN+rVV10", "starting_structure": "a measured one from the Crystallography Open Database"}, "values": {"formation_energy_with_its_atom_put_in_its_element_eV": null, "element_as": null, "change_of_net_moment_muB": null}, "ground_state": {"method": "r²SCAN+rVV10", "program": "dft", "energy_above_hull_meV_per_atom": 16, "magnetic_order": "none"}, "notes_on_the_results": {"notes": ["Its energy isn't settled. Of the 49 atoms over 5.0 Å away, it moves 18 by more than the 0.5 Å that is allowed. The largest such move is Cl's 0.91 Å, so the supercell may be too small for it, or the crystal unstable. In a supercell of 72 atoms that repeats every 10.1 Å, the calculation gave 2.56 eV for the vacancy, against fcc Pd (space group Fm-3m, ferromagnetic in r²SCAN+rVV10, unlike the real metal; the moments lower that metal by about 10 meV per Pd atom). The cell's net moment changed by 1.97 μB. A lone vacancy's energy in this crystal may be very different, so nothing here counts as a value. A learned potential (PET-OMat) gave DFT its first guess. Two further starting structures for DFT had a new bond between two of the vacancy's anions. Those gave no clearly lower form."]}, "run_times": {"this_property": ["The learned potential PET-OMat, relaxations of a supercell with a vacancy (71 atoms, 1 defect position): 85 s on 16 vCPUs (AMD EPYC).", "r²SCAN+rVV10 relaxation in a fixed cell, 9 runs (4 k-points): from 41 s (71 atoms, 11 steps) to 1.9 min (71 atoms, spin-polarised, 8 steps) on 16 vCPUs (AMD EPYC), summing to 13 min.", "r²SCAN+rVV10 single point, 21 runs: from 11 s (24 atoms, 36 k-points) to 62 s (71 atoms, 12 k-points, spin-polarised) on 16 vCPUs (AMD EPYC), summing to 14 min.", "r²SCAN+rVV10 single point (24 atoms, 12 k-points): 18 s on 4 vCPUs (AMD EPYC).", "Together these used 7.5 vCPU-hours.", "Its runs, timed or not, include those on the perfect crystal, but not any shared ones behind its element's energy."]}}